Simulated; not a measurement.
{"formula": "YMg5Ag6", "space_group": "P2/m", "property": "relaxed structure and formation energy", "method": {"name": "r²SCAN", "program": "dft", "known_error": "On alloys and other crystals with few anions or none in our tests, it missed measured formation enthalpies by 0.05 eV per atom and volumes by 1.5% on average. Its competing phases and elements may have used any of our builds. Put on one zero, their energies agreed within 0.13 meV per atom in nine of ten, but about one magnetic run in fifty ended in another state."}, "notes": ["A learned potential took the relaxation's first steps, and DFT finished it. No distortion of lower symmetry was looked for, except any that an order of spins or orbitals brings, so the crystal may be unstable against one.", "The hull is built from a list of measured and predicted phases of these elements, in the same method. Most of those were relaxed by a learned potential and then loosely by DFT, which in a few left the potential's cell as it was.", "In our tests the cohesive energies of 22 transition metals missed by 0.4 eV per atom on average, and a compound carries its elements' errors in proportion.", "The states at the Fermi level are averaged over about 0.1 eV.", "A label such as Mg1 counts that element's sites, in the structure's order.", "The formation energy is relative to hcp Y (ferromagnetic in r²SCAN, unlike the real metal; the moments lower that metal by about 40 meV per Y atom), hcp Mg and fcc Ag.", "Our list of phases has no other structure of this formula, so none was compared."], "structure": {"cell": {"a": 4.786, "b": 6.763, "c": 7.506, "beta": 108.37}, "sites": [["Y", "1a", 0, 0, 0], ["Mg", "1b", 0, 0.5, 0], ["Mg", "2m", 0.3289, 0, 0.6595], ["Mg", "2n", 0.3375, 0.5, 0.6782], ["Ag", "2j", 0.5, 0.2621, 0], ["Ag", "4o", 0.1749, 0.2649, 0.3451]], "relaxed_in": "r²SCAN", "before_relaxation": {"source": "a calculated one from the Alexandria database", "space_group": "P2/m", "cell": {"a": 4.796, "b": 6.869, "c": 7.528, "beta": 107.98}, "sites": [["Y", "1a", 0, 0, 0], ["Mg", "1b", 0, 0.5, 0], ["Mg", "2m", 0.3285, 0, 0.6615], ["Mg", "2n", 0.3327, 0.5, 0.6753], ["Ag", "2j", 0.5, 0.2654, 0], ["Ag", "4o", 0.1786, 0.2627, 0.3453]]}}, "values": {"formation_energy_eV_per_atom": -0.209, "energy_above_hull_meV_per_atom": 29, "cohesive_energy_eV_per_atom": 2.7, "band_gap_eV": 0.0, "states_at_fermi_level_per_eV_per_atom": 0.36, "unenhanced_sommerfeld_coefficient_mJ_per_K2_per_mol_of_atoms": 0.84, "density_g_per_cm3": 6.18, "volume_Å3_per_atom": 19.21, "magnetic_order": "none", "dimensions_of_bonding": 3, "is_polar": false, "nearest_neighbours_Å": {"Mg–Ag": 2.8, "Y–Ag": 2.98}, "neighbours": {"Y": "8 Ag (4 at 2.98 and 4 at 3.04 Å) and 6 Mg (2 at 3.38, 2 at 3.40 and 2 at 3.42 Å)", "Mg1": "8 Ag (4 at 2.88 and 4 at 2.93 Å), 4 Mg (2 at 3.30 and 2 at 3.33 Å) and 2 Y at 3.38 Å", "Mg2": "8 Ag (2 at 2.87, 2 at 2.98 and 4 at 3.00 Å), 4 Mg (2 at 3.30 and 2 at 3.38 Å) and 2 Y at 3.40 and 3.42 Å", "Mg3": "8 Ag at 2.80 to 2.88 Å and 6 Mg at 3.30 to 3.49 Å", "Ag1": "6 Mg (2 at 2.80, 2 at 2.88 and 2 at 3.00 Å), 2 Y at 2.98 Å and 6 Ag at 3.22 to 3.54 Å", "Ag2": "7 Mg at 2.86 to 3.00 Å, 1 Y at 3.04 Å and 5 Ag at 3.18 to 3.45 Å"}, "lowest_mixture_of_other_formulas": [{"formula": "MgAg", "space_group": "Pm-3m", "share_of_atoms": 0.667, "formation_energy_eV_per_atom": -0.211, "structure_is_from": "the Materials Project"}, {"formula": "YMgAg2", "space_group": "Fm-3m", "share_of_atoms": 0.333, "formation_energy_eV_per_atom": -0.294, "structure_is_from": "the Materials Project"}], "energy_above_that_mixture_meV_per_atom": 29}, "notes_on_the_results": {"notes": ["The crystal's structure is within 0.1 Å of space group Cmmm.", "The relaxed crystal is itself among the listed phases, one from Alexandria.", "No lower state came from starting with parallel spins."]}, "run_times": {"relaxation_and_ground_state": ["The learned potential PET-MAD, first guess at the structure, which DFT may not use (12 atoms): 13 s on 4 vCPUs (AMD EPYC).", "r²SCAN single point, 2 runs (12 atoms): 17 s (144 k-points, light settings) and 19 s (54 k-points, spin-polarised) on 4 vCPUs (AMD EPYC).", "r²SCAN single point, 2 runs (12 atoms, 144 k-points, spin-polarised, light settings): 9 to 10 s each on 16 vCPUs (AMD EPYC).", "r²SCAN relaxation, 2 runs (12 atoms): 18 s (162 k-points, 6 steps) and 28 s (400 k-points, 4 steps) on 16 vCPUs (AMD EPYC).", "r²SCAN single point with band energies (12 atoms, 192 k-points, bands at 302 k-points): 17 s on 16 vCPUs (AMD EPYC).", "Together these used 25 vCPU-minutes."]}}